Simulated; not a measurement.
{"formula": "Au3VSe4", "space_group": "P-43m", "property": "large polarons", "method": {"name": "r²SCAN+rVV10, by Fröhlich's model and Feynman's solution of it, from the band masses, the Born charges and the vibrations at Γ, with the response to a field in r²SCAN", "program": "dft", "known_error": "In our tests on six simple semiconductors and halides, the electrons' coupling lay within 20% of the value that follows from measurements in five (listed by Devreese, arXiv:cond-mat/0004497) and was half of it in CuCl (whose measured phonon we took from memory), and holes, edges of d or f bands and compounds of Pb, Bi or Po weren't tested."}, "notes": ["Spin–orbit coupling is left out. Where an edge is made of the levels of Au or Se, other than s levels, it can change that carrier's mass severalfold, and the other values change with the mass.", "Masses are in electron masses, at the polar phonons' energy from each band edge, and α is the Fröhlich coupling. The model leaves out short-range forces, which can trap a carrier whatever its α.", "Here k is in the reciprocal vectors of the cell that is given."], "caution": "Some of these results are doubtful; see the notes after them.", "values": {"electron_frohlich_coupling": 0.502, "electron_polaron_binding_meV": 6.9, "electron_polaron_mass_m_e": 2.0, "hole_frohlich_coupling": 0.242, "hole_polaron_binding_meV": 3.3, "hole_polaron_mass_m_e": 0.53, "mean_longitudinal_polar_phonon_meV": 14}, "structure": {"cell": {"a": 5.952}, "sites": [["Au", "3c", 0, 0.5, 0.5], ["V", "1b", 0.5, 0.5, 0.5], ["Se", "4e", 0.2642, 0.2642, 0.2642]], "relaxed_in": "r²SCAN+rVV10", "starting_structure": "a calculated one from the Alexandria database"}, "ground_state": {"method": "r²SCAN+rVV10", "program": "dft", "energy_above_hull_meV_per_atom": 159, "magnetic_order": "none"}, "notes_on_the_results": {"notes": ["ε∞ is 9.24 and ε₀ is 10.3, and 1/ε∞ − 1/ε₀, as a mean over directions, is 0.0111. The longitudinal polar modes that screen most lie between 9 and 24 meV.", "Electrons, at X: the conductivity mass is 1.8, and α uses ⟨√m⟩² = 2.0. Summed over the polar modes, α is 0.50, and with a mean phonon of 14 meV the length √(ħ/2mω) is 11.8 Å. The polaron is bound by 6.9 meV, and its mass is 2.0. With the band's anisotropy, the coupling is taken to add to the polaron's mass as α = 0.58 would in a round band. By direction and band, the masses run from about 1.3 to 6.1 or more, so one mass stands for them only roughly. Another valley at a point near k = (0.5, 0.5, 0.18), 0.07 eV further from the gap, is left out.", "Holes, at R: the conductivity mass is 0.51, and α uses ⟨√m⟩² = 0.46, over 3 bands. Summed over the polar modes, α is 0.24, and with a mean phonon of 14 meV the length √(ħ/2mω) is 24.5 Å. The polaron is bound by 3.3 meV, and its mass is 0.53. By direction and band, the masses run from about 0.28 to 1.4 or more, so one mass stands for them only roughly.", "With so narrow a calculated gap, ε∞ and a light band's mass can be far off, and the polarons' values with them.", "The remaining notes are on the crystal's structure and ground state.", "At its size, the gap in r²SCAN+rVV10 is typically 20 to 40% too narrow, by our tests, and can be under half the real one."]}, "run_times": {"this_property": ["r²SCAN+rVV10 finite-difference Γ-point phonons with their ground state (8 atoms, 108 k-points): 70 s on 16 vCPUs (Intel Xeon).", "r²SCAN DFPT permittivity and Born charges with their ground state (8 atoms, 108 k-points, further k-points of its own for the field's response): 1.8 min on 4 vCPUs (AMD EPYC).", "r²SCAN+rVV10 single point with band energies, 5 runs (8 atoms, 108 k-points): from 8 s (bands at 4 k-points) to 39 s (bands at 56 k-points) on 4 vCPUs, summing to 1.7 min.", "Together these used 33 vCPU-minutes."]}}